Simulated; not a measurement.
{"formula": "MoO3", "space_group": "Cmcm", "property": "lattice thermal conductivity", "of": {"temperature_K": 300}, "method": {"name": "harmonic phonons by finite displacements in r²SCAN+rVV10", "program": "Our DFT code for the forces and phonopy 4.13 for the interpolation, with our own scripts for the force constants and sums", "known_error": "In our tests of r²SCAN, 11 of 136 crystals with a measured structure had an imaginary mode, and in 7 crystals whose lowest mode was at 20i to 73i cm⁻¹, VASP's lay within 9 cm⁻¹ of it."}, "caution": "The crystal's structure or ground state is in some doubt; see the notes after the results.", "structure": {"cell": {"a": 3.744, "b": 14.083, "c": 3.725}, "sites": [["Mo", "4c", 0, 0.1058, 0.25], ["O", "4c", 0, 0.2239, 0.25], ["O", "4c", 0, 0.5847, 0.25], ["O", "4c", 0, 0.931, 0.25]], "relaxed_in": "r²SCAN+rVV10", "starting_structure": "a calculated one from the Materials Project"}, "values": {"conductivity_W_per_m_K": null}, "ground_state": {"method": "r²SCAN+rVV10", "program": "our DFT code", "energy_above_hull_meV_per_atom": 47, "magnetic_order": "none"}, "notes_on_the_results": {"notes": ["No conductivity was calculated, since the Boltzmann equation needs every phonon to be real.", "There are imaginary modes at 5 of the 6 wavevectors that were calculated. The lowest calculated mode is 289i cm⁻¹ at Γ. It has 70% of its kinetic energy on O and 30% on Mo, and moves the atoms mostly along a. O moves furthest. So the crystal would distort at 0 K.", "The remaining notes are on the crystal's structure and ground state.", "The crystal lies 47 meV per atom above another structure of this formula, in space group P2_1/c.", "In r²SCAN+rVV10, a gap as narrow as this crystal's is often half the real one, or less."]}, "run_times": {"this_property": ["Our DFT code, r²SCAN+rVV10 single point (8 atoms, 512 k-points): 11 s on 4 vCPUs (AMD EPYC).", "Our DFT code, r²SCAN+rVV10 single point, 34 runs: from 9 s (8 atoms, 512 k-points) to 19 s (16 atoms, 256 k-points) on 16 vCPUs (AMD EPYC), summing to 8.7 min.", "Our DFT code, r²SCAN DFPT permittivity and Born charges with their ground state (8 atoms, 280 k-points, 1,620-point k-mesh for the density and further k-points of its own for the field's response): 44 s on 16 vCPUs (AMD EPYC).", "phonopy, phonon spectrum and thermal properties from given force constants (8 atoms): 3 s on 4 vCPUs (AMD EPYC).", "phonopy, phonon density of states from given force constants (8 atoms): 2 s on 4 vCPUs (AMD EPYC).", "Together these used 2.5 vCPU-hours."]}}